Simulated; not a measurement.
{"formula": "SrLa2Co3O9", "space_group": "P-1", "property": "magnetocrystalline anisotropy and orbital moments", "method": {"name": "r²SCAN with spin–orbit coupling, by second variation with a local stand-in for r²SCAN's exchange–correlation kernel in the spins' response", "program": "dft", "known_error": "On 20 ferromagnetic metals in our tests, given their measured structures and orders, it had the measured easy direction for 15 and the anisotropy constant within a factor of two for 10, but another order can reverse its sign."}, "notes": ["The finest k-mesh has 2,016 points, with 100 empty bands and a smearing of 0.1 eV.", "An element's sites are numbered as they come in the structure.", "The remaining notes are on the crystal's structure and ground state.", "The crystal's structure is within 0.1 Å of space group P-3.", "r²SCAN+U can choose the wrong magnetic order, or give one to a crystal that really has none."], "caution": "The crystal's structure or ground state is in some doubt; see the notes after the results.", "structure": {"cell": {"a": 5.424, "b": 5.418, "c": 6.639, "alpha": 90.15, "beta": 90.05, "gamma": 59.94}, "sites": [["Sr", "1a", 0, 0, 0], ["La", "2i", 0.3335, 0.3328, 0.67], ["Co", "1b", 0, 0, 0.5], ["Co", "2i", 0.3331, 0.3336, 0.1662], ["O", "1c", 0, 0.5, 0], ["O", "1d", 0.5, 0, 0], ["O", "1e", 0.5, 0.5, 0], ["O", "2i", 0.1464, 0.6604, 0.3426], ["O", "2i", 0.191, 0.1438, 0.3389], ["O", "2i", 0.3379, 0.8127, 0.6593]], "relaxed_in": "r²SCAN+U (U = 2.3 eV on Co)", "starting_structure": "a calculated one from the Alexandria database"}, "values": {"anisotropy_constant_MJ_per_m3": null}, "ground_state": {"method": "r²SCAN+U", "program": "dft", "energy_above_hull_meV_per_atom": 21, "magnetic_order": "ferromagnetic"}, "notes_on_the_results": {"notes": ["None of the figures below is given as a value, since it is an oxide or a halide that comes out as a metal, which is often false and then spoils the anisotropy.", "Spin–orbit coupling is added to the collinear state by second variation. In r²SCAN the spin moments within atomic spheres are Co1 1.45, Co2 1.72 μB. This calculation leaves out the U, so its moments and gap differ from the ground state's. The net spin moment gives μ₀M = 0.37 T.", "The easiest direction comes out as [1 0.80 −0.21]. Spins along [1 −1 0.35] cost 0.057 meV per magnetic atom more, and along [−0.39 0.66 1], the hardest, 0.121. The barrier between the first two is K = 0.163 MJ/m³, to within about 0.015 from the k-points and their smearing.", "Orbital moments within atomic spheres, in second variation, with the spins along [1 0.80 −0.21] and then along [1 −1 0.35], and positive where parallel to the atom's spin: Co1 0.046 and 0.059; Co2 0.070 and 0.066; O3 −0.003 and −0.002; O6 0.001 and 0.002 μB.", "The remaining notes are on the crystal's structure and ground state.", "Another structure of this formula, one from the Materials Project in space group P-1, lies 9 meV per atom below the crystal.", "The crystal comes out as a metal with its U, which suits insulators: a U favours moments, and an order of charges or orbitals that would open a gap can be missed."]}, "run_times": {"this_property": ["r²SCAN single point with force-theorem magnetic anisotropy, 2 runs (15 atoms, 252 k-points, spin-polarised): 6.7 min and 11 min (2,016-point k-mesh for the non-self-consistent bands) on 16 vCPUs (AMD EPYC).", "pymatgen, Ewald sums of magnetic dipoles: 1 s on 4 vCPUs (Intel Xeon).", "Together these used 4.6 vCPU-hours."]}}